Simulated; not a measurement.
{"formula": "SrBi2Mo4O16", "space_group": "C2/c", "property": "refractive index and optical absorption", "method": {"name": "r²SCAN by independent particles, moved to HSE06's gap, without excitons, local fields, phonons or spin–orbit coupling", "program": "dft", "known_error": "In our tests on 54 crystals with direct gaps over 1.2 eV, it missed the refractive index measured below the gap by 3% on average, while Abbe numbers were about a quarter too high, and absorption near the edge was often only half the measured."}, "notes": ["If p, d or f levels of Bi form a band edge, spin–orbit coupling mixes them, which can brighten a weak or forbidden transition, though not one that parity forbids, and can shrink the spread between polarisations.", "The onsets share the error of HSE06's gap. In our tests on 25 oxides of early transition metals to which it gave 2 to 4 eV, HSE06 missed the measured gap, mostly an edge of absorption, by 0.4 eV on average, and was usually too wide.", "Coordinates of k are in the reciprocal axes of the conventional cell.", "The remaining notes are on the crystal's structure and ground state.", "With spin–orbit coupling a gap in r²SCAN is usually too narrow, so it needn't be nearer the real one than the gap without."], "caution": "Some of these results are doubtful; see the notes after them.", "values": {"refractive_index_at_long_wavelengths": 2.23, "electronic_permittivity": 4.99, "refractive_index_at_589_nm": 2.32, "refractive_index_at_589_nm_by_polarisation": {"along b": 2.3, "at 25° from c": 2.31, "at 26° from a": 2.35}, "birefringence_at_long_wavelengths": 0.038, "birefringence_at_589_nm": 0.05, "abbe_number": 20, "onset_of_direct_absorption_at_1_per_μm_eV": 3.96, "onset_above_band_gap_eV": 0.01, "onset_of_direct_absorption_at_10_per_μm_eV": 4.0, "direct_absorption_at_589_nm_per_μm": 0, "efficiency_of_an_ideal_solar_cell_0.5_μm_thick_by_direct_absorption_percent": 0.0}, "structure": {"cell": {"a": 5.295, "b": 12.699, "c": 19.122, "beta": 90.93}, "sites": [["Sr", "4e", 0, 0.0288, 0.25], ["Bi", "8f", 0.0021, 0.1481, 0.4604], ["Mo", "8f", 0.0066, 0.2627, 0.8431], ["Mo", "8f", 0.0124, 0.4419, 0.0948], ["O", "8f", 0.1221, 0.141, 0.8183], ["O", "8f", 0.1286, 0.4198, 0.3267], ["O", "8f", 0.1466, 0.3272, 0.0517], ["O", "8f", 0.1588, 0.2462, 0.5745], ["O", "8f", 0.2145, 0.3103, 0.7172], ["O", "8f", 0.2333, 0.1456, 0.1398], ["O", "8f", 0.2371, 0.4859, 0.4635], ["O", "8f", 0.2451, 0.4581, 0.6096]], "relaxed_in": "r²SCAN", "starting_structure": "a guess, made by putting other elements into another crystal's structure, and relaxing or resizing it with learned potentials"}, "ground_state": {"method": "r²SCAN", "program": "dft", "energy_above_hull_meV_per_atom": 5, "magnetic_order": "none"}, "notes_on_the_results": {"notes": ["Every transition is moved up by 0.79 eV, which makes the least direct gap 3.96 eV, as in HSE06. That is also its band gap, to within 0.02 eV.", "The transition across r²SCAN's least direct gap, at a point near k = (0.41, 0.02, 0.24), is forbidden or nearly so: its Kane energy 2|p|²/m is under 0.01 eV. The first transition at that point whose mean Kane energy is 1 eV or more lies 0.04 eV higher. But absorption is strong just above that gap, so the transition across the least direct gap doesn't describe the edge.", "Some polarisation reaches 1 per μm at 3.96 eV, and at 4.27 eV all of them do, a spread of 0.32 eV. The first polarisation lies perpendicular to the bc plane and the last along b, 90° apart.", "Up to 11 eV, the mean ε₂, smoothed by 0.1 eV, has peaks of 1.5 at 4.1 eV, 6.2 at 5.6 eV and 7.2 at 8.6 eV.", "Spin–orbit coupling, which is left out, narrows the least direct gap by 0.28 eV, and may move the onsets by as much.", "The remaining notes are on the crystal's structure and ground state.", "The ground state's band edges weren't searched for again with spin–orbit coupling, so its gap with that may be too wide.", "Without spin–orbit coupling, a wide gap in r²SCAN of an oxide of Bi is typically within about 10% of the measured edge of absorption."]}, "run_times": {"this_property": ["HSE06 single point with band energies (46 atoms, 12 k-points, bands at 6 k-points): 60 s on 16 vCPUs (AMD EPYC).", "r²SCAN single point with independent-particle optics (46 atoms, 40 k-points, 20-point k-mesh for the optics, 379 bands, k·p interpolation between the k-points): 58 s on 16 vCPUs (AMD EPYC).", "r²SCAN single point with independent-particle optics (46 atoms, 40 k-points, 1 k-point for the optics, 122 empty bands): 38 s on 16 vCPUs (AMD EPYC).", "Together these used 42 vCPU-minutes."]}}